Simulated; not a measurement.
{"formula": "SrAs2O6", "space_group": "P-31m", "property": "point defect", "of": {"defect": "Mo on As's site"}, "method": {"name": "HSE06 supercell at one k-point, with the atoms held where r²SCAN left them after a search in PBEsol, and corrected for its size, with a higher spin's energy counted from its closed shell's by a second code", "program": "VASP 6.6.1, with our DFT code for the band gap and the permittivities, our DFT code for the energy of a higher spin against its closed shell, and pydefect 0.10.1 for the correction", "known_error": "Twenty donors' levels were 0.13 eV from measured ones on average, but the eight deeper than 0.1 eV were 0.3 off and the worst 1.2. None of those checks against measurement had a state whose energy was counted from its closed shell's by a second code, as one is here."}, "notes": ["Charges from +1 to −1 were calculated, in a supercell of 72 atoms whose images lie 9.7 Å apart. There, at one mean-value k-point, away from Γ, VASP relaxed seven defect structures with PBEsol, and then, with r²SCAN, the best at each charge that the defect held. A relaxation stops, often at its first step in the second functional, once it is predicted to gain under 4 meV more in the first or 8 meV in the second, and that gain is counted. One that runs out of steps may have up to 50 meV left. The size correction (after Kumagai and Oba) uses a static permittivity of 6.9 to 11.0 by axis.", "Where Mo has a partly filled d or f shell, its levels are less sure, since its structures and spins come from semilocal functionals, and a hybrid too can misplace such a shell.", "The remaining notes are on the crystal's structure and ground state.", "The gap in r²SCAN is typically 20 to 30% too narrow, by our tests."], "caution": "Some of these results are doubtful; see the notes after them.", "values": {"host_band_gap_eV": 5.59, "stable_charges": [1, 0, -1], "transition_levels": [{"charges": "+1/0", "above_valence_band_eV": 2.75, "below_conduction_band_eV": 2.84}, {"charges": "0/-1", "above_valence_band_eV": 4.59, "below_conduction_band_eV": 1.0}]}, "structure": {"cell": {"a": 4.871, "c": 5.461}, "sites": [["Sr", "1a", 0, 0, 0], ["As", "2d", "1/3", "2/3", 0.5], ["O", "6k", 0.3829, 0, 0.31]], "relaxed_in": "r²SCAN", "starting_structure": "a calculated one from the Materials Project"}, "ground_state": {"method": "r²SCAN", "program": "our DFT code", "energy_above_hull_meV_per_atom": 0, "magnetic_order": "none"}, "notes_on_the_results": {"notes": ["VASP then ran HSE06 on three of the defect's structures and on the perfect cell, with the atoms held. Those are the states that were stable in r²SCAN or might become so, with any other spin that lay lowest in PBEsol but that neither of the two could hold, and the hybrid hasn't tested any other charge. The valence-band top is the perfect cell's highest level, moved by r²SCAN's step from its k-point to the true top, and the gap of 5.6 eV is HSE06's by our DFT code.", "As the Fermi level rises through the gap, the defect's charge goes from +1 to 0, then −1. (+1/0) lies 2.75 eV above the valence-band top and 2.84 eV below the conduction-band bottom. (0/−1) lies 4.59 eV above the valence-band top and 1.00 eV below the conduction-band bottom.", "At a charge of +1, it has 6 O at 1.91 Å, where As had 6 O at 1.84 Å. At a charge of 0, with one unpaired electron and 91% of the atoms' spin on one Mo, it has 6 O at 1.95 Å, where As had 6 O at 1.84 Å. At a charge of −1, with two unpaired electrons and 77% of the atoms' spin on one Mo, it has 6 O at 1.94 to 2.04 Å, where As had 6 O at 1.84 Å.", "Where a closed shell's last filled and first empty orbitals lay close in energy and were at least partly localised, our DFT code relaxed it in r²SCAN both without spin and as a triplet. For the charge of −1, where they lay 0.84 eV apart, the triplet was then relaxed in VASP too, and there it lies 0.37 eV lower than the closed shell, and so takes its place. Our DFT code then ran HSE06 on both spins, each held at its own structure in r²SCAN. The higher spin's energy is VASP's for the closed shell plus our DFT code's difference, and its atoms' spins are our DFT code's, by Hirshfeld's partition. In HSE06 the triplet at −1 is 0.52 eV lower than the closed shell, and takes its place. No state with opposed spins and no net moment was sought.", "Each charge's spin was chosen at a k-point that splits degenerate levels, and in PBEsol unless another came close there or a triplet was run as above, so a higher one may be the true one. Only the nearest neighbours are listed, so longer bonds may be left out.", "HSE06 often makes so wide a gap too narrow, by a few tenths of an eV or, in the widest, by over 2 eV, so levels may lie further from one edge or both than is given, and one just inside the true gap may be missed.", "Another form of this crystal is 1 meV per atom lower, so this one may be unstable to a distortion that this supercell can't hold."]}, "run_times": {"this_property": ["Our DFT code, r²SCAN single point (9 atoms, 96 k-points): 3 s on 4 vCPUs (AMD EPYC 9R45).", "Our DFT code, HSE06 single point with band energies (9 atoms, 4×4×4 k-mesh, bands at 5 k-points): 32 s on 16 vCPUs (Intel Xeon).", "Our DFT code, r²SCAN single point with band energies (9 atoms, 6×6×6 k-mesh, bands at 4 k-points): 6 s on 4 vCPUs (Intel Xeon).", "Our DFT code, r²SCAN DFPT Γ-point phonons, permittivity and Born charges with their ground state (9 atoms, 96 k-points, further k-points of its own for the field's response): 12 s on 16 vCPUs (AMD EPYC).", "pydefect, finite-size charge corrections, 12 runs: 2 to 4 s each on 4 vCPUs, summing to 29 s.", "Our DFT code, r²SCAN relaxation of a supercell's atoms, to compare its spins, 2 runs (72 atoms, 1 k-point): 3.5 min (5 steps) and 11 min (spin-polarised, 7 steps) on 4 vCPUs (Intel Xeon).", "Our DFT code, HSE06 single point of a supercell, to compare its spins, 2 runs (72 atoms, 1 k-point): 5.7 min and 8.2 min (spin-polarised) on 4 vCPUs (Intel Xeon).", "Its runs, timed or not, include those on the perfect crystal, and the semilocal search for the defect's structures."]}}